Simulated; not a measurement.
{"formula": "CaLaY2Co", "space_group": "P4/mmm", "property": "orbital make-up of the electronic states", "method": {"name": "r²SCAN, with Löwdin's projections of the states", "program": "our DFT code", "known_error": "In our tests on 61 crystals, our DFT code and VASP agreed within 0.05 eV on a centre and 1 point on a share nine times in ten, but another choice of orbitals often changes a share by 10 to 60% of itself, and typically moves a centre by 0.1 eV, or by 0.3 for an early metal's d and 0.7 for a metal's p."}, "notes": ["Our DFT code projects the states on free atoms' orbitals, made orthogonal by Löwdin's method, and our own script averages over energy, so counts and shares are approximate.", "A shell's centre is the mean energy of the middle 80% of its filled states, over all its element's atoms, and its marks are the means around their 10% and 90% points. Its count includes its share of the bonds, so a formally empty shell has one too.", "Energies are from the Fermi level, and states are counted down to −12 eV, or −17 for La 5d and Y 4d. A shell may have gaps between its marks, so its centre is a mean and needn't be a level. Weight in a distant band can pull a mark far out, and the centre too.", "Densities of states are of both spins, and are converged to about 5%, except beside narrow peaks and in dips. Those at the Fermi level are averaged over about 0.1 eV, so beside a steep edge they take in its tail.", "The rest of the states lies in shells that aren't named, such as most elements' outer s, or in no orbital, as between the atoms. Most metals' empty p shells aren't projected on, so their neighbours' counts and shares take in part of that weight.", "The empty d shell of Ca is projected on for the shares, and not for the counts.", "The d shells of Ca, La and Y are wide enough to take in part of the neighbours' states, so their weight in the filled states and at the Fermi level can be too high.", "The f shell of La is empty in the free atom, so its count is mixed in from other states, and its weight in the filled states and at the Fermi level depends much on the projection."], "structure": {"cell": {"a": 5.496, "c": 5.342}, "sites": [["Ca", "1a", 0, 0, 0], ["La", "1c", 0.5, 0.5, 0], ["Y", "2e", 0, 0.5, 0.5], ["Co", "1d", 0.5, 0.5, 0.5]], "relaxed_in": "r²SCAN", "starting_structure": "a calculated one from the Alexandria database"}, "values": {"filled_shells": {"La 5d": {"electrons_per_atom": 2.7, "centre_eV": -1.49, "lower_mark_eV": -2.6, "upper_mark_eV": -0.2}, "La 4f": {"electrons_per_atom": 0.2, "centre_eV": -1.17, "lower_mark_eV": -2.2, "upper_mark_eV": -0.2}, "Y 4d": {"electrons_per_atom": 1.9, "centre_eV": -1.38, "lower_mark_eV": -2.6, "upper_mark_eV": -0.2}, "Co 3d": {"electrons_per_atom": 7.9, "centre_eV": -1.96, "lower_mark_eV": -2.5, "upper_mark_eV": -1.2}}, "states_at_the_fermi_level_per_eV_per_atom": 1.04, "mean_states_per_eV_per_atom_in_ranges_from_the_fermi_level": {"−1.5 to 0 eV": 0.93, "−0.3 to 0 eV": 0.79, "0 to 0.3 eV": 1.33, "0 to 1.5 eV": 1.41}, "shares_at_the_fermi_level_percent": {"Y 4d": 43, "La 5d": 21, "Ca 3d": 12, "Co 3d": 7, "La 4f": 2, "the rest": 15}, "states_at_the_fermi_level_per_eV_per_atom_of_its_element": {"Ca 3d": 0.63, "La 5d": 1.11, "La 4f": 0.13, "Y 4d": 1.11, "Co 3d": 0.34}}, "ground_state": {"method": "r²SCAN", "program": "our DFT code", "energy_above_hull_meV_per_atom": null, "magnetic_order": "antiferromagnetic"}, "notes_on_the_results": {"notes": ["Within 1.5 eV of the Fermi level the density of states, per eV and atom and averaged over about 0.1 eV, is highest (1.54) at +0.45 eV. Within 1.5 eV of the Fermi level it is lowest (0.60) at −0.90 eV.", "The remaining notes are on the crystal's structure and ground state.", "The spin density's absolute value adds up to 2.06 μB per formula unit, and the moments within atomic spheres, without their signs, to 0.93. Before it's relaxed, this state lies 4.6 meV per atom below the one without spin, and 4.7 on a finer k-mesh. Another pattern of the spins is too close in energy to rank, so the pattern is in doubt, and with it the bands near the Fermi level. DFT often gives a metal weak moments that the real one lacks, so this one's may not be real.", "The energy above the hull has no value, since the competing phases weren't searched for spins that no one atom holds, which could lower them too. The crystal's state without spin lies at least 74 meV per atom above the hull, by our list of measured and predicted phases in the same method, and perhaps much more."]}, "run_times": {"this_property": ["Our DFT code, r²SCAN single point with density of states, 2 runs (10 atoms, 196 k-points, 864-point k-mesh for the density of states, spin-polarised): 6.5 min each on 4 vCPUs (Intel Xeon).", "Our DFT code, r²SCAN single point with density of states, 2 runs (10 atoms, 196 k-points, 864-point k-mesh for the density of states, spin-polarised): 96 s to 1.7 min each on 16 vCPUs (Intel Xeon).", "Together these used 1.7 vCPU-hours.", "Of these, the runs added for the analysis of the shells (methods run: r²SCAN) used 53 vCPU-minutes.", "Of these, the runs added for the analysis of the Fermi level (methods run: r²SCAN) used 51 vCPU-minutes.", "A calculation may also rest on runs that weren't added for it."]}}